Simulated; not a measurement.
{"formula": "CrPd3Au2", "space_group": "Cmmm", "property": "electric field gradients and quadrupole couplings", "method": {"name": "r²SCAN", "program": "our DFT code", "known_error": "These runs use our DFT code's usual PAW data, as the ground state did."}, "notes": ["The gradients are for atoms at rest. Vzz is the tensor's principal value of largest size. A coupling is the size of eQVzz/h, for the isotope's tabulated quadrupole moment Q (Stone, IAEA, INDC(NDS)-0833, 2021). A site's number counts its element's sites in the structure's order.", "Spin–orbit coupling is left out, which can move the gradients at and beside Au. In our tests it moved some heavy elements' by next to nothing, and Bi's in Bi₂Se₃ by over half.", "The gradients are those of the magnetic state, whose order, uneven filling of the orbitals or slight distortion can give a site a gradient or an asymmetry that the structure's symmetry forbids. Where it makes a site's atoms differ, the largest is given. An NQR line leaves out the hyperfine field of that order, which would split it.", "The remaining notes are on the crystal's structure and ground state.", "r²SCAN puts the magnetic metals Cr, Fe and Co too low in energy beside many of their compounds, so one that has been made can seem unstable, most of all where that element is among its competing phases.", "r²SCAN can give a metal moments that are too large, or that the real one lacks, and can choose the wrong order."], "caution": "Some of these results are doubtful; see the notes after them.", "structure": {"cell": {"a": 4.017, "b": 12.073, "c": 7.743}, "sites": [["Cr", "4i", 0, 0.1654, 0], ["Pd", "4k", 0, 0, 0.2437], ["Pd", "8n", 0, 0.3307, 0.2349], ["Au", "2b", 0.5, 0, 0], ["Au", "2c", 0.5, 0, 0.5], ["Au", "4j", 0, 0.1678, 0.5]], "relaxed_in": "r²SCAN", "starting_structure": "a calculated one from the Alexandria database"}, "values": {"sites": {"Cr": {"Vzz_1e21_V_per_m2": 1.58, "asymmetry": 0.11, "isotope": "53Cr", "quadrupole_coupling_size_MHz": 5.71, "highest_NQR_line_MHz": 2.86}, "Pd1": {"Vzz_1e21_V_per_m2": -3.95, "asymmetry": 0.48, "isotope": "105Pd", "quadrupole_coupling_size_MHz": 63.0, "highest_NQR_line_MHz": 18.1}, "Pd2": {"Vzz_1e21_V_per_m2": -3.84, "asymmetry": 0.61, "isotope": "105Pd", "quadrupole_coupling_size_MHz": 61.2, "highest_NQR_line_MHz": 17.3}, "Au1": {"Vzz_1e21_V_per_m2": -6.15, "asymmetry": 0.23, "Vzz_axis": "along c", "isotope": "197Au", "quadrupole_coupling_size_MHz": 81.4, "highest_NQR_line_MHz": 41.0}, "Au2": {"Vzz_1e21_V_per_m2": -3.64, "asymmetry": 0.95, "Vzz_axis": "along a", "isotope": "197Au", "quadrupole_coupling_size_MHz": 48.2, "highest_NQR_line_MHz": 27.5}, "Au3": {"Vzz_1e21_V_per_m2": -1.97, "asymmetry": 0.04, "Vzz_axis": "along b", "isotope": "197Au", "quadrupole_coupling_size_MHz": 26.0, "highest_NQR_line_MHz": 13.0}}}, "ground_state": {"method": "r²SCAN", "program": "our DFT code", "energy_above_hull_meV_per_atom": 16, "magnetic_order": "antiferromagnetic"}, "notes_on_the_results": {"notes": ["At Au3, a coarser mesh of k-points changes the gradient by 7%.", "By Löwdin's projections in our DFT code, Au1's d orbitals hold 9.68 electrons, and dxy + dx²−y² − (dxz + dyz)/2 − dz² is 0.00, with z along the axis of Vzz; Au2's d orbitals hold 9.74 electrons, and dxy + dx²−y² − (dxz + dyz)/2 − dz² is +0.01, with z along the axis of Vzz; Au3's d orbitals hold 9.74 electrons, and dxy + dx²−y² − (dxz + dyz)/2 − dz² is +0.01, with z along the axis of Vzz. These counts move charge from anions to cations, so they compare only between sites with like neighbours, and to about 0.03 electron. A positive imbalance makes Vzz more positive, but uneven p orbitals, which aren't counted, often outweigh it.", "The gradient at Pd1 and Pd2 is what is left of large parts that cancel. In our repeats of gradients over 0.3 × 10²¹ V/m² that passed our other checks, our DFT code's and VASP's sizes differed by over a quarter at 3 of 36 sites of Pd.", "The gradient at Au1, Au2 and Au3 is less sure than the known error says. Those of linear gold(I) were 11 to 38% too small, and those of square-planar gold(III) up to 1.9 mm/s off, most of all where the measured one is near zero.", "At Cr, Pd1 and Pd2, a coarser mesh of k-points may change the gradient by up to a quarter, or by 0.04 × 10²¹ V/m² where it is small.", "Where the asymmetry is near 1, Vzz's sign and axis say little.", "The remaining notes are on the crystal's structure and ground state.", "Another structure of this formula, one built by analogy with a form of TiPd₃Au₂, in space group Cmmm too but with its atoms arranged differently, lies 14 meV per atom below the crystal."]}, "run_times": {"this_property": ["Our DFT code, r²SCAN single point with electric field gradients (24 atoms, 576 k-points, spin-polarised): 5.6 min on 16 vCPUs (Intel Xeon).", "Our DFT code, r²SCAN single point with electric field gradients on a coarser k-mesh as a check (24 atoms, 288 k-points, spin-polarised): 2.3 min on 16 vCPUs (Intel Xeon).", "Our DFT code, r²SCAN single point (24 atoms, 288 k-points, spin-polarised): 7.0 min on 16 vCPUs (Intel Xeon).", "Together these used 4.0 vCPU-hours."]}}